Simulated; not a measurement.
{"formula": "YNi2B2C", "space_group": "I4/mmm", "property": "optical response and colour of a metal", "method": {"name": "r²SCAN", "program": "dft", "known_error": "In our tests on 21 metals, its reflectance near 633 nm missed the measured one by 4 percentage points in the median, but by 19 to 28 in copper, TiN and AuAl₂, and in an earlier test by 38 in VN."}, "notes": ["The spectrum is that of independent particles, without local fields or spin–orbit coupling. The free electrons' damping isn't calculated, but taken as 0.1 eV. The transitions between bands are smeared by 0.1 eV, and their lifetimes, which would smooth peaks and dips, are left out.", "A reflectance is a flat surface's at normal incidence, and the colour is that of its mirror reflection in daylight. They and ε are means over polarisations. The film is free-standing and has that mean ε, and the sunlight is AM1.5G. The sphere is far smaller than the wavelength, and a value for a range is a mean over photon energy. The dip is the lowest clear local minimum from 390 to 750 nm, and its place is only rough.", "The lowest plasmon is taken as the first energy at which ε₁ rises through zero with an ε₂ under 2, or under 5 if that zero is sharp. The strongest peak of energy loss can lie far higher. Over 8 eV ε₁ often grazes zero, so the plasmon can be many eV wide, and another zero could have counted. Its energy hasn't been tested against measurement."], "values": {"unscreened_plasma_energy_of_free_electrons_eV": 4.7, "least_unscreened_plasma_energy_over_polarisations_eV": 4.34, "polarisation_of_plasmon_and_onset": "across c", "lowest_plasmon_eV": 15.92, "interband_onset_eV": null, "reflectance_percent": {"450 nm": 53, "550 nm": 49, "633 nm": 52, "650 nm": 52}, "permittivity_at_633_nm": {"ε1": 2.4, "ε2": 18}, "dip_in_reflectance": {"wavelength_nm": 520, "reflectance_percent": 48}, "interband_ε2": {"0.5 eV": 17, "0.75 eV": 24, "1 eV": 20, "1.25 eV": 17, "1.5 eV": 17, "2 eV": 18, "3 eV": 11, "5 eV": 6.2}, "colour_CIELAB": {"L*": 76, "a*": 4, "b*": -2, "C*": 4}, "sunlight_absorbed_by_an_opaque_piece_percent": 45, "daylight_through_a_10_nm_film_percent": 25, "width_of_hyperbolic_range_eV": 0.0, "absorption_of_a_small_sphere_in_water_um2_per_um3": {"400 to 700 nm": 17, "700 to 1350 nm": 6.9}, "mean_interband_ε2_from_800_to_2500_nm": 19}, "structure": {"cell": {"a": 3.519, "c": 10.404}, "sites": [["Y", "2a", 0, 0, 0], ["Ni", "4d", 0, 0.5, 0.25], ["B", "4e", 0, 0, 0.3565], ["C", "2b", 0, 0, 0.5]], "relaxed_in": "r²SCAN", "starting_structure": "a calculated one from the Materials Project"}, "measured": ["The measured plasma energy is 4.25 eV, by reflectance and electron energy loss (quoted by Gonnelli et al., arXiv:cond-mat/0007033, 2000)."], "ground_state": {"method": "r²SCAN", "program": "dft", "energy_above_hull_meV_per_atom": 0, "magnetic_order": "none"}, "notes_on_the_results": {"notes": ["The free electrons' plasma energy is 4.70 eV (4.9 across c and 4.3 along c). The plasmon is given for light polarised across c, where the crystal conducts best. That polarisation's ε₁ first rises through zero at 2.30 eV, but with an ε₂ of 11 that is too damped to count as a plasmon. The lowest zero that is sharp, or has little loss, is the plasmon at 15.92 eV.", "Up to 8 eV, the mean ε₂ of the transitions between bands has a local peak of 24 at 0.8 eV. For light polarised across c, the ε₂ of the transitions between bands is already over 1 at 0.3 eV, the lowest energy that is looked at, so no onset is given. A clear window, in which it stays under 1 just above the plasmon, is looked for only where the plasmon lies under 5 eV.", "At 633 nm, by axis, ε is −1.9 + 14i across c and 11 + 27i along c. Depending on the polarisation, it reflects 51% across c and 54% along c, a contrast of 4 points by the unrounded values.", "The absorption of a small sphere of it in water has no strong, clear peak between 0.5 and 5 eV, but rises to 52 μm² per μm³ by 5 eV. The sphere's plasmon needs ε₁ near −3.5 and a small ε₂.", "From 3.41 eV to 6.38 eV, ε₁ is negative for one polarisation and positive for another, and that is the widest of several such stretches. But to count as hyperbolic it has to be larger in size than ε₂ in both, and no such range is 0.05 eV wide. Within that stretch it comes nearest at 4.39 eV, where ε is 1.9 + 6.0i across c and −1.7 + 5.2i along c."]}, "run_times": {"this_property": ["r²SCAN single point with independent-particle optics (6 atoms, 864 k-points, 38 empty bands): 2.1 min on 4 vCPUs (AMD EPYC)."]}}